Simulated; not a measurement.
{"formula": "Zr2CoSi", "space_group": "Amm2", "property": "plasma frequency and Fermi velocity", "method": {"name": "r²SCAN", "program": "The DFT code and BoltzTraP2 26.3.1", "known_error": "In our tests on 28 metals, its plasma frequencies missed the measured ones by 13% in the median and were mostly too high, most of all in the magnets Fe and FeSn, at 1.7 and 2.6 times the measured."}, "notes": ["BoltzTraP2 interpolated the bands from 268 irreducible k-points. The sums over the Fermi surface are at 300 K, without spin–orbit coupling. The plasma frequency is Drude's, unscreened. All electrons are taken to have one mean free path λ, which isn't calculated. Correlations that make electrons heavier are left out.", "These are the figures of the magnetic order that is given, and can change much with that order.", "The remaining notes are on the crystal's structure and ground state.", "r²SCAN puts the magnetic metals Cr, Fe and Co too low in energy beside many of their compounds, so one that has been made can seem unstable, most of all where that element is among its competing phases.", "r²SCAN can give a metal moments that are too large, or that the real one lacks, and can choose the wrong order."], "structure": {"cell": {"a": 3.846, "b": 3.631, "c": 10.03}, "sites": [["Zr", "2a", 0, 0, 0], ["Zr", "2b", 0.5, 0, 0.2863], ["Co", "2a", 0, 0, 0.7251], ["Si", "2b", 0.5, 0, 0.5714]], "relaxed_in": "r²SCAN", "starting_structure": "a calculated one from the Alexandria database"}, "values": {"plasma_frequency_eV": 2.33, "rms_fermi_velocity_1e5_m_per_s": 2.34, "resistivity_times_mean_free_path_1e-16_ohm_m2": 22.6, "lowest_plasma_frequency_eV": 2.07, "highest_plasma_frequency_eV": 2.58, "resistivity_times_mean_free_path_along_best_axis_1e-16_ohm_m2": 17.2, "resistivity_times_mean_free_path_along_worst_axis_1e-16_ohm_m2": 31.9}, "ground_state": {"method": "r²SCAN", "program": "dft", "energy_above_hull_meV_per_atom": 72, "magnetic_order": "antiferromagnetic"}, "notes_on_the_results": {"notes": ["The plasma frequency is 2.58 eV along b, 2.30 along a and 2.07 along c, with a root mean square of 2.33. On their own k-mesh, these sums have 0.66 states per eV and atom at the Fermi level.", "The resistivity times λ is 17.2 × 10⁻¹⁶ Ω m² along b, 23.0 along a and 31.9 along c, with a harmonic mean of 22.6."]}, "run_times": {"this_property": ["r²SCAN single point with band energies, 3 runs (8 atoms, 768 k-points, spin-polarised): from 26 s (bands at 114 k-points) to 49 s (bands at 268 k-points) on 16 vCPUs, summing to 1.9 min.", "BoltzTraP2, band interpolation and Boltzmann transport, 2 runs (8 atoms, 10 bands): 4 s (114 irreducible k-points) and 5 s (268 irreducible k-points) on 4 vCPUs (AMD EPYC).", "Together these used 32 vCPU-minutes."]}}